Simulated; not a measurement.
{"formula": "Ce2AuP2O", "space_group": "P-1", "property": "band gap and magnetic moments under pressure", "method": {"name": "r²SCAN, from cells of slightly less and more volume with the shape and atoms relaxed, at 0 K", "program": "dft", "known_error": "In our tests of r²SCAN on nine mostly stiff crystals without moments, the gap's dE/d ln V was on average 1.0 eV from the measured one and its dE/dP 7 meV per GPa, though a soft crystal's error per GPa can be many times that, and those tests say nothing of a magnet's slopes."}, "notes": ["The slopes leave out spin–orbit coupling, which can change them.", "The remaining notes are on the crystal's structure and ground state.", "r²SCAN leaves the 4f electron of trivalent Ce at the Fermi level, which can make an insulator a metal. A partly filled 4f shell has several states in r²SCAN, and a calculation can end in one that is up to 0.1 eV per atom above the lowest.", "Beside the open 4f shell of trivalent Ce, Eu or Yb, the gap in r²SCAN usually opens at the 4f levels, and was 4 to 8 times too narrow in our tests on five oxides.", "r²SCAN can choose the wrong magnetic order, or give one to a crystal that really has none."], "caution": "Some of these results are doubtful; see the notes after them.", "structure": {"cell": {"a": 4.242, "b": 7.897, "c": 7.942, "alpha": 77.72, "beta": 75.15, "gamma": 75.28}, "sites": [["Ce", "2i", 0.1356, 0.1863, 0.0464], ["Ce", "2i", 0.1827, 0.7654, 0.3848], ["Au", "2i", 0.404, 0.3724, 0.2949], ["P", "2i", 0.1519, 0.4745, 0.7332], ["P", "2i", 0.4265, 0.954, 0.6429], ["O", "2i", 0.274, 0.8718, 0.0764]], "relaxed_in": "r²SCAN", "starting_structure": "a measured one from the Crystallography Open Database"}, "values": {"gap_slope_with_pressure_meV_per_GPa": -33.8, "gap_slope_with_log_volume_eV": 2.76, "least_direct_gap_slope_with_log_volume_eV": 2.5, "log_moment_slope_with_log_volume": 0.23, "hydrostatic_bulk_modulus_GPa": 81.7}, "ground_state": {"method": "r²SCAN", "program": "dft", "energy_above_hull_meV_per_atom": 0, "band_gap_eV": 0.08, "band_gap_with_spin_orbit_eV": 0.07, "magnetic_order": "ferromagnetic", "kind_of_order_is_decided_in_this_method": false}, "notes_on_the_results": {"notes": ["With 1% less and more volume (steps of 0.01 in ln V), and the shape and atoms relaxed, in the same magnetic order, the pressure changes by +0.83 and −0.80 GPa, which is a bulk modulus of 81.7 GPa. Each 1% of volume changes a by 0.19%, b by 0.27% and c by 0.50%, and the angles too.", "The r²SCAN gap changes by −26 meV when squeezed and by +29 meV when stretched, so dE/d ln V is 2.76 eV and dE/dP is −33.8 meV per GPa.", "The least direct gap changes by −23 meV when squeezed and by +27 meV when stretched, so its dE/d ln V is 2.50 eV and its dE/dP is −30.6 meV per GPa.", "The integral of the spin density's size, which is 0.37 μB per atom, changes by −0.23% when squeezed and by +0.23% when stretched, so d ln m/d ln V is 0.23. The net moment doesn't change.", "Its elastic constants didn't settle whether the structure is mechanically stable, and these results are for it with its symmetry kept.", "The remaining notes are on the crystal's structure and ground state.", "The crystal's relaxation began in space group C2/m with 12 atoms in the primitive cell, and didn't keep that symmetry.", "The magnetic order is undecided, since an order that lay near or below parallel spins in rougher runs has no final run on this structure."]}, "run_times": {"this_property": ["r²SCAN relaxation in a fixed cell, with its SCF unconverged, 9 runs (24 atoms, 80 k-points, spin-polarised): 6.5 to 9.5 min each on 16 vCPUs (AMD EPYC), summing to 68 min.", "r²SCAN relaxation in a fixed cell, 9 runs (24 atoms, 80 k-points, spin-polarised): from 24 min (3 steps) to 61 min (7 steps) on 32 vCPUs (AMD EPYC), summing to 6.9 h.", "r²SCAN single point, 4 runs (12 atoms, spin-polarised): from 11 min (176 k-points) to 44 min (390 k-points) on 16 vCPUs (AMD EPYC), summing to 96 min.", "r²SCAN single point with band energies, 3 runs (12 atoms, spin-polarised): from 12 min (176 k-points, bands at 303 k-points) to 40 min (390 k-points, bands at 304 k-points) on 16 vCPUs (AMD EPYC), summing to 71 min.", "Together these used 282 vCPU-hours."]}}